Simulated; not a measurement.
{"case": "Zr in place of Co at the interface of CoSi₂(001) on Si(001), sevenfold", "method": "The results below are calculated by density functional theory, and not measured. Each follows the name of its functional. The learned potential PET-MAD relaxed 130 starting structures. From its lowest, undistorted sites and displacements of the best, r²SCAN in our DFT code (PAW, 500 eV, Gaussian smearing of 0.1 eV) relaxed 15 to 0.02 eV/Å on a shifted 3×3 k-mesh, and gave the listed sites' values on 6×6. The slab has a dipole correction. Its two ends are held, at the distance that PET-MAD's relaxation or else the clean cell gave, unless r²SCAN's stress across it was over 0.3 GPa and so reset that. HSE06, also in our DFT code, ran on the whole cell at r²SCAN's structures. Its value is its difference from r²SCAN on 4×4, added to r²SCAN's. Taking that on 3×3 instead moves the energies and shifts that are given by up to 0.03 eV. For 3 of HSE06's sites our DFT code warned that a state with a gap or unpaired electrons might lie lower, which wasn't pursued. Band edges are the bulk crystal's in the same functional, placed in the cell by the potential at its atoms. For the lower density, only each region's lowest site, and any undistorted rival of a distorted one, were relaxed again by r²SCAN in a wider cell, with spin where they had it and values on 3×3. The meshes leave a change of under about 0.03 eV between the densities unresolved. A site has spin only where a moment is given. Nothing has spin–orbit coupling.", "check_against_measurements": "This method failed its check against measurements: r²SCAN missed 14 segregation and partition energies at silicides and germanides by 0.46 eV (root mean square), against 0.28 eV for guessing zero, though nearly all of those rest on one study each and about half weren't at equilibrium. Its shifts at the lowest site missed 22 measured changes in the effective barrier, mostly at unknown densities of dopant, by 0.26 eV, against 0.29 eV for guessing no change, and had the right sign for only 11 of the 15 that were 0.1 eV or more. No measurement tested the segregation energy from the semiconductor's interior, which site is lowest, the barriers themselves, or any value in HSE06 or at the lower density.", "numerical_checks": "In 24 cases at contacts, r²SCAN single points in VASP came within 0.08 eV of our DFT code's for one segregation energy each and any shift, and a finer k-mesh moved those by up to 0.04 eV. A longer search found no lower site for that energy but for a form of Se in Si that only a dense sheet can take. A slab thinner by a fifth moved four dopants' energies at one contact by up to 0.07 eV from the semiconductor's interior and 0.13 eV from the metal's.", "limits": "This is one ordered interface at 0 K, with one dopant atom in each cell. It has no steps, dislocations, vacancies, clusters or second phases, which can dominate a real sample, and nothing tests whether so much of the dopant would dissolve.", "interface": "Calculated figures here are r²SCAN's, unless another method is named. CoSi₂ (fluorite type, space group Fm-3m, with a = 5.32 Å before straining) is laid with its (001) face on Si(001), and its [1 0 0] direction along the semiconductor's [1 0 0]. The semiconductor has r²SCAN's own lattice, and the contact is strained to fit it, by +2.4% both along that direction and across it. That leaves it under a mean tension of 3.8 GPa, which a relaxed film lacks. That stress lowers a dopant's energy inside the contact by about 0.12 eV for each 5 Å³ that it adds, and does the opposite for one that shrinks the crystal. The Si ends in a plane of 4 Si, with 2 bonds between those atoms. The next plane has 4 Co, and the one over it 8 Si. The bonds from the semiconductor to the contact, up to 1.2 times the sum of the covalent radii, are 12 Si–Co of 2.31 to 2.33 Å and 4 Si–Si of 2.48 Å. Each Co atom at the interface has seven Si neighbours. The slab has 30 Å of the semiconductor under 14 Å of the contact. The contact's far face is held on the strained crystal's sites, and is bare. Hydrogen closes every bond of the semiconductor's far face. The learned potential PET-MAD searched over where each crystal ends and how the two lie, with single atoms of Co and Si added or removed, and r²SCAN relaxed 10 of its lowest structures. This one was picked for its whole plane of sevenfold Co, and lay about 0.1 J/m² over the lowest. Short anneals with that potential then found no lower arrangement of the same atoms. The search may have missed a lower structure, and kept only abrupt ones, so any mixing or further reaction of the two crystals is left out. The structure wasn't compared with a measured one.", "definitions": "The segregation energy is that of the cell with Zr on the lowest site found at the interface, less that with it on the lowest found in one side's interior, both in place of Co. It is negative where the dopant prefers the interface, which reaches from about 3.8 Å under the boundary to 3.8 Å over it. The boundary is the height at which Si, below, meets CoSi₂. The energies in sites count from that lowest site at the interface. Every cell is neutral and has one dopant, so in an interior too the dopants form a sheet. Its carriers can pass to the other side, 1 to 2 nm away, so that reference isn't a bulk crystal's at a set Fermi level. The shift is the doped cell's barrier for electrons less the clean cell's, from the electrostatic potential at the deep atoms of each side, so that it includes any band bending in the first 1 to 2 nm. The barrier for holes changes by as much the other way. A barrier lies between the Fermi level and a band edge of bulk Si, and is negative where the Fermi level is in that band. Zr was also tried in place of Si or as an interstitial, with DFT only where the potential put that near the lowest. Sites that replace different atoms are compared at the chemical potentials that the crystals Si and CoSi₂ set.", "warnings": ["In r²SCAN the fit leaves CoSi₂ under a mean tension of 3.8 GPa, which can move a misfitting dopant's energy there by tenths of an eV from a relaxed film's.", "Some of these results are doubtful; see the notes after them."], "dopant_density_in_1e14_per_cm2": 1.69, "segregation_energy_eV": {"from the interior of CoSi₂": {"r2SCAN": -3.19, "HSE06": -3.16}}, "electron_barrier_shift_eV": {"r2SCAN": -0.28, "HSE06": -0.33}, "lowest_site_at_the_interface": {"relaxed_in": "r2SCAN", "place": "the interface", "sort": "in place of Co", "height_over_the_boundary_A": -0.1, "neighbours": "9 Si at 2.71 to 3.21 Å and 4 Co at 2.79 to 3.05 Å", "replaces_atom": 101, "moved_off_that_site_A": 2.8}, "barriers_eV": {"r2SCAN": {"clean": {"for electrons": 0.49, "for holes": 0.28}, "doped": {"for electrons": 0.21, "for holes": 0.56}}, "HSE06": {"clean": {"for electrons": 0.68, "for holes": 0.47}, "doped": {"for electrons": 0.35, "for holes": 0.8}}}, "at_a_lower_density_in_r2SCAN": {"dopant_density_in_1e14_per_cm2": 0.84, "segregation_energy_eV": {"from the interior of CoSi₂": -3.35}, "electron_barrier_shift_eV": -0.15, "neighbours_at_the_interface": "10 Si at 2.73 to 3.25 Å and 4 Co at 2.76 to 3.04 Å"}, "over_all_sorts_of_site_in_r2SCAN": {"lowest_sort": {"at the interface": "as an interstitial", "inside Si": "as an interstitial", "inside CoSi₂": "as an interstitial"}, "segregation_energy_eV": {"from the interior of Si": -4.28, "from the interior of CoSi₂": -2.31}, "electron_barrier_shift_eV": -0.22}, "sites": [{"relaxed_in": "r2SCAN", "place": "the interior of Si", "sort": "as an interstitial", "height_over_the_boundary_A": -16.8, "neighbours": "10 Si at 2.51 to 2.84 Å", "counts_as_the_interface": false, "energy_eV": {"r2SCAN": 3.96}, "raises_the_upper_ends_levels_against_the_lowers_by_eV": {"r2SCAN": 0.3}}, {"relaxed_in": "r2SCAN", "place": "the interface", "sort": "in place of Co", "height_over_the_boundary_A": -0.1, "neighbours": "9 Si at 2.71 to 3.21 Å and 4 Co at 2.79 to 3.05 Å", "replaces_atom": 101, "moved_off_that_site_A": 2.8, "counts_as_the_interface": true, "energy_eV": {"r2SCAN": 0.0, "HSE06": 0.0}, "electron_barrier_shift_eV": {"r2SCAN": -0.28, "HSE06": -0.33}}, {"relaxed_in": "r2SCAN", "place": "the interface", "sort": "as an interstitial", "height_over_the_boundary_A": -0.1, "neighbours": "10 Si at 2.74 to 3.23 Å and 5 Co at 2.79 to 3.07 Å", "counts_as_the_interface": true, "energy_eV": {"r2SCAN": -0.32, "HSE06": -0.25}, "electron_barrier_shift_eV": {"r2SCAN": -0.22, "HSE06": -0.26}}, {"relaxed_in": "r2SCAN", "place": "the first atomic layer of CoSi₂", "sort": "in place of Co", "height_over_the_boundary_A": 0.1, "neighbours": "6 Si at 2.53 to 2.81 Å and 1 Co at 3.01 Å", "replaces_atom": 101, "moved_off_that_site_A": 1.1, "largest_move_of_another_atom_A": 0.6, "counts_as_the_interface": true, "energy_eV": {"r2SCAN": 1.57}, "electron_barrier_shift_eV": {"r2SCAN": -0.26}}, {"relaxed_in": "r2SCAN", "place": "the interior of CoSi₂", "sort": "in place of Co", "height_over_the_boundary_A": 8.3, "neighbours": "8 Si at 2.52 to 2.88 Å and 3 Co at 3.25 to 3.33 Å", "replaces_atom": 131, "moved_off_that_site_A": 0.7, "largest_move_of_another_atom_A": 0.7, "counts_as_the_interface": false, "energy_eV": {"r2SCAN": 3.2}}, {"relaxed_in": "r2SCAN", "place": "the interior of CoSi₂", "sort": "in place of Co", "height_over_the_boundary_A": 8.3, "neighbours": "8 Si at 2.52 to 2.88 Å and 3 Co at 3.24 to 3.33 Å", "replaces_atom": 134, "moved_off_that_site_A": 0.7, "largest_move_of_another_atom_A": 0.7, "counts_as_the_interface": false, "energy_eV": {"r2SCAN": 3.19, "HSE06": 3.16}}, {"relaxed_in": "r2SCAN", "place": "the interior of CoSi₂", "sort": "as an interstitial", "height_over_the_boundary_A": 8.3, "neighbours": "8 Si at 2.56 to 2.57 Å and 6 Co at 2.63 to 2.72 Å", "counts_as_the_interface": false, "energy_eV": {"r2SCAN": 1.99}}], "change_in_an_electrons_potential_energy": {"about": "In r²SCAN, with the dopant on that lowest site: the median over the other atoms in slices of 4 Å, against the deep atoms of Si.", "height_over_the_boundary_A": [-30, -26, -22, -18, -14, -10, -6, -2, 2, 6, 10, 14], "eV": [0.0, 0.0, 0.0, 0.0, 0.0, 0.0, -0.01, -0.03, 0.05, 0.26, 0.27, 0.28]}, "structures": {"about": "Cartesian positions in Å, both relaxed in r²SCAN. The doped one has the lowest site at the interface, and began from PET-MAD's relaxed structure. Atoms count from 1.", "cell": [[7.6993, 0.0, 0.0], [0.0, 7.6993, 0.0], [0.0, 0.0, 59.48]], "boundary_z": 38.18, "held_atoms": [1, 2, 9, 10, 17, 18, 25, 26, 33, 34, 35, 36, 37, 38, 39, 40, 146, 147, 148, 154, 155, 156, 162, 163, 164, 170, 171, 172], "clean": ["Si 1.599 5.771 7.873", "Si 1.946 7.696 9.159", "Si 3.868 3.846 10.517", "Si 3.832 5.771 11.877", "Si 5.757 1.921 13.237", "Si 5.760 3.846 14.598", "Si 7.685 7.695 15.959", "Si 7.686 1.921 17.321", "Si 1.598 1.921 7.873", "Si 1.947 3.846 9.159", "Si 3.867 7.696 10.517", "Si 3.832 1.921 11.877", "Si 5.757 5.771 13.238", "Si 5.760 7.696 14.598", "Si 7.686 3.845 15.959", "Si 7.686 5.770 17.320", "Si 5.449 5.771 7.873", "Si 5.796 7.695 9.159", "Si 0.018 3.846 10.518", "Si 7.681 5.771 11.877", "Si 1.907 1.921 13.237", "Si 1.911 3.846 14.598", "Si 3.836 7.695 15.959", "Si 3.837 1.921 17.321", "Si 5.449 1.921 7.873", "Si 5.797 3.846 9.158", "Si 0.018 7.695 10.518", "Si 7.681 1.921 11.877", "Si 1.907 5.771 13.238", "Si 1.911 7.696 14.598", "Si 3.836 3.845 15.959", "Si 3.837 5.770 17.320", "H 0.125 5.770 7.671", "H 2.165 5.771 6.500", "H 2.165 1.922 6.500", "H 0.125 1.922 7.671", "H 3.975 5.770 7.671", "H 6.015 5.771 6.500", "H 3.975 1.921 7.671", "H 6.015 1.921 6.500", "Si 1.912 5.770 18.681", "Si 1.913 7.694 20.043", "Si 3.838 3.846 21.404", "Si 3.840 5.770 22.767", "Si 5.765 1.920 24.123", "Si 5.766 3.842 25.487", "Si 7.691 7.698 26.848", "Si 7.692 1.920 28.217", "Si 1.918 5.770 29.559", "Si 1.920 7.683 30.931", "Si 3.845 3.857 32.292", "Si 1.912 1.920 18.682", "Si 1.913 3.846 20.042", "Si 3.838 7.694 21.404", "Si 3.840 1.920 22.763", "Si 5.765 5.770 24.129", "Si 5.766 7.697 25.487", "Si 7.691 3.841 26.848", "Si 7.692 5.770 28.201", "Si 1.918 1.920 29.581", "Si 1.920 3.857 30.931", "Si 3.845 7.683 32.292", "Si 5.762 5.770 18.681", "Si 5.763 7.694 20.043", "Si 7.688 3.846 21.404", "Si 7.689 5.770 22.767", "Si 1.915 1.920 24.123", "Si 1.916 3.842 25.487", "Si 3.841 7.699 26.848", "Si 3.843 1.920 28.217", "Si 5.768 5.770 29.559", "Si 5.769 7.682 30.931", "Si 7.694 3.857 32.292", "Si 5.762 1.921 18.682", "Si 5.763 3.846 20.043", "Si 7.688 7.694 21.404", "Si 7.689 1.920 22.763", "Si 1.915 5.770 24.128", "Si 1.916 7.697 25.487", "Si 3.842 3.841 26.848", "Si 3.843 5.770 28.201", "Si 5.768 1.920 29.581", "Si 5.769 3.857 30.931", "Si 7.694 7.683 32.292", "Si 3.846 5.770 33.680", "Si 5.771 1.920 34.978", "Si 5.773 3.821 36.381", "Si 7.698 0.709 37.637", "Si 3.846 1.920 33.625", "Si 5.771 5.770 35.058", "Si 5.773 0.019 36.381", "Si 7.698 3.131 37.637", "Si 7.696 5.770 33.680", "Si 1.921 1.920 34.978", "Si 1.923 3.821 36.381", "Si 3.848 0.709 37.637", "Si 7.696 1.920 33.625", "Si 1.921 5.770 35.058", "Si 1.923 0.019 36.381", "Si 3.848 3.131 37.637", "Co 5.773 3.785 38.724", "Si 7.698 3.821 40.020", "Si 5.776 5.769 39.961", "Co 3.849 1.920 41.366", "Si 5.774 1.919 42.620", "Si 3.850 3.871 42.597", "Co 1.926 7.679 43.889", "Co 5.773 0.054 38.724", "Si 7.698 0.018 40.020", "Si 5.774 1.920 40.096", "Co 3.851 5.769 41.255", "Si 5.775 5.769 42.556", "Si 3.850 7.667 42.597", "Co 1.926 3.858 43.888", "Co 1.924 3.786 38.724", "Si 3.849 3.821 40.020", "Si 1.926 5.769 39.961", "Co 7.699 1.919 41.366", "Si 1.925 1.919 42.620", "Si 7.700 3.871 42.597", "Co 5.775 7.679 43.889", "Co 1.924 0.054 38.724", "Si 3.849 0.018 40.020", "Si 1.925 1.920 40.096", "Co 7.700 5.769 41.256", "Si 1.926 5.769 42.556", "Si 7.700 7.667 42.597", "Co 5.775 3.858 43.888", "Si 3.850 -0.003 45.192", "Si 1.925 1.919 45.200", "Co 7.700 5.769 46.493", "Si 3.850 3.841 45.192", "Si 1.925 5.769 45.202", "Co 7.700 1.919 46.500", "Si 7.700 -0.003 45.192", "Si 5.775 1.919 45.200", "Co 3.850 5.769 46.493", "Si 7.700 3.841 45.192", "Si 5.775 5.769 45.202", "Co 3.850 1.919 46.500", "Si 1.925 5.768 47.794", "Si 7.699 7.688 47.800", "Co 5.775 3.844 49.102", "Si 7.699 3.842 50.396", "Si 5.774 5.768 50.394", "Co 3.849 1.918 51.686", "Si 5.774 1.919 52.980", "Si 3.849 3.843 52.980", "Si 1.925 1.919 47.794", "Si 7.699 3.849 47.800", "Co 5.775 7.693 49.102", "Si 7.699 7.694 50.396", "Si 5.774 1.919 50.393", "Co 3.849 5.768 51.686", "Si 5.774 5.768 52.980", "Si 3.849 7.693 52.980", "Si 5.775 5.768 47.794", "Si 3.850 7.688 47.800", "Co 1.925 3.844 49.102", "Si 3.850 3.842 50.396", "Si 1.924 5.768 50.394", "Co 0.000 1.918 51.686", "Si 1.924 1.919 52.980", "Si 0.000 3.843 52.980", "Si 5.775 1.919 47.795", "Si 3.850 3.849 47.800", "Co 1.925 7.693 49.102", "Si 3.850 7.694 50.396", "Si 1.924 1.919 50.393", "Co 0.000 5.768 51.686", "Si 1.924 5.768 52.980", "Si 0.000 7.693 52.980"], "doped": ["Si 1.599 5.771 7.848", "Si 1.946 7.696 9.133", "Si 3.867 3.848 10.494", "Si 3.829 5.774 11.856", "Si 5.754 1.926 13.218", "Si 5.756 3.851 14.581", "Si 7.680 7.703 15.944", "Si 7.680 1.929 17.307", "Si 1.598 1.921 7.848", "Si 1.947 3.846 9.133", "Si 3.866 7.698 10.494", "Si 3.829 1.924 11.856", "Si 5.754 5.776 13.218", "Si 5.756 7.701 14.581", "Si 7.680 3.853 15.944", "Si 7.680 5.778 17.306", "Si 5.449 5.771 7.848", "Si 5.796 7.695 9.133", "Si 0.018 3.849 10.494", "Si 7.679 5.774 11.856", "Si 1.904 1.926 13.218", "Si 1.906 3.851 14.581", "Si 3.831 7.703 15.944", "Si 3.830 1.929 17.307", "Si 5.449 1.921 7.848", "Si 5.797 3.846 9.133", "Si 0.017 7.698 10.494", "Si 7.679 1.924 11.856", "Si 1.904 5.776 13.218", "Si 1.906 7.701 14.581", "Si 3.830 3.853 15.944", "Si 3.830 5.778 17.307", "H 0.125 5.770 7.645", "H 2.165 5.771 6.475", "H 2.165 1.922 6.475", "H 0.125 1.922 7.646", "H 3.975 5.770 7.646", "H 6.015 5.771 6.475", "H 3.975 1.921 7.646", "H 6.015 1.921 6.475", "Si 1.905 5.780 18.669", "Si 1.905 7.704 20.033", "Si 3.830 3.857 21.395", "Si 3.830 5.782 22.760", "Si 5.753 1.933 24.121", "Si 5.753 3.855 25.486", "Si 7.679 7.711 26.846", "Si 7.680 1.934 28.215", "Si 1.898 5.785 29.566", "Si 1.896 7.697 30.943", "Si 3.830 3.872 32.288", "Si 1.905 1.930 18.670", "Si 1.905 3.856 20.033", "Si 3.830 7.705 21.395", "Si 3.830 1.932 22.757", "Si 5.754 5.782 24.125", "Si 5.753 7.709 25.486", "Si 7.680 3.855 26.846", "Si 7.678 5.783 28.200", "Si 1.901 1.933 29.587", "Si 1.899 3.870 30.938", "Si 3.831 7.700 32.290", "Si 5.755 5.780 18.669", "Si 5.755 7.704 20.032", "Si 7.679 3.857 21.396", "Si 7.679 5.781 22.761", "Si 1.905 1.932 24.119", "Si 1.905 3.855 25.484", "Si 3.829 7.710 26.850", "Si 3.827 1.933 28.219", "Si 5.757 5.783 29.563", "Si 5.754 7.699 30.931", "Si 7.677 3.862 32.310", "Si 5.755 1.930 18.670", "Si 5.755 3.856 20.033", "Si 7.679 7.705 21.396", "Si 7.679 1.932 22.758", "Si 1.905 5.782 24.123", "Si 1.906 7.709 25.484", "Si 3.827 3.855 26.850", "Si 3.827 5.783 28.209", "Si 5.755 1.935 29.580", "Si 5.758 3.869 30.935", "Si 7.667 7.705 32.309", "Si 3.830 5.786 33.677", "Si 5.718 1.948 34.995", "Si 5.768 3.850 36.434", "Si 7.679 0.802 37.673", "Si 3.820 1.938 33.620", "Si 5.744 5.790 35.070", "Si 5.790 0.034 36.415", "Si 7.647 3.178 37.663", "Si 7.674 5.785 33.688", "Si 1.923 1.931 35.000", "Si 1.860 3.855 36.391", "Si 3.856 0.847 37.659", "Si 7.674 1.933 33.666", "Si 1.911 5.797 35.052", "Si 1.892 0.030 36.425", "Si 3.818 3.139 37.603", "Zr 3.851 5.812 38.103", "Si 7.724 3.773 40.019", "Si 5.837 5.830 39.953", "Co 3.882 1.953 41.354", "Si 5.787 1.912 42.646", "Si 3.856 3.890 42.617", "Co 1.934 7.664 43.857", "Co 5.747 0.062 38.717", "Si 7.716 0.014 40.025", "Si 5.804 1.867 40.093", "Co 3.855 5.754 41.156", "Si 5.747 5.764 42.559", "Si 3.860 7.664 42.600", "Co 1.934 3.861 43.885", "Co 1.921 3.856 38.689", "Si 3.790 3.764 40.043", "Si 1.834 5.803 39.936", "Co 7.700 1.909 41.369", "Si 1.938 1.918 42.614", "Si 7.702 3.849 42.628", "Co 5.770 7.664 43.892", "Co 1.946 0.081 38.698", "Si 3.825 0.083 40.085", "Si 1.914 1.944 40.050", "Co 7.664 5.721 41.236", "Si 1.930 5.755 42.529", "Si 7.694 7.651 42.605", "Co 5.773 3.864 43.898", "Si 3.846 -0.014 45.193", "Si 1.927 1.908 45.175", "Co 7.704 5.766 46.502", "Si 3.849 3.843 45.197", "Si 1.928 5.769 45.188", "Co 7.705 1.916 46.486", "Si 7.708 -0.014 45.188", "Si 5.777 1.910 45.189", "Co 3.849 5.766 46.498", "Si 7.707 3.845 45.194", "Si 5.776 5.768 45.201", "Co 3.849 1.912 46.487", "Si 1.928 5.769 47.797", "Si 7.700 7.693 47.799", "Co 5.775 3.839 49.097", "Si 7.700 3.842 50.396", "Si 5.774 5.768 50.401", "Co 3.849 1.918 51.686", "Si 5.774 1.919 52.980", "Si 3.850 3.843 52.980", "Si 1.929 1.917 47.792", "Si 7.701 3.839 47.800", "Co 5.775 7.692 49.098", "Si 7.700 7.693 50.395", "Si 5.775 1.915 50.401", "Co 3.849 5.768 51.686", "Si 5.774 5.768 52.980", "Si 3.850 7.693 52.980", "Si 5.774 5.765 47.797", "Si 3.848 7.691 47.802", "Co 1.926 3.841 49.099", "Si 3.850 3.842 50.397", "Si 1.924 5.769 50.402", "Co 0.000 1.918 51.686", "Si 1.924 1.919 52.980", "Si 0.000 3.843 52.980", "Si 5.776 1.914 47.792", "Si 3.850 3.838 47.802", "Co 1.925 7.694 49.099", "Si 3.850 7.692 50.396", "Si 1.924 1.916 50.402", "Co 0.000 5.768 51.686", "Si 1.924 5.768 52.980", "Si 0.000 7.693 52.980"]}, "notes_on_the_results": {"warnings": ["At the interface r²SCAN puts Zr 0.32 eV lower as an interstitial, so the main values aren't those of its lowest site.", "Inside CoSi₂, r²SCAN puts Zr 1.20 eV lower as an interstitial, so the main value from there isn't counted from its lowest site.", "In r²SCAN the segregation energy from CoSi₂ changes by −0.16 eV at the lower density, so the main value isn't a lone dopant's."]}, "run_times": ["r²SCAN relaxation in our DFT code, 31 runs (172 to 344 atoms): 140 to 736 s each on 16 vCPUs (AMD EPYC).", "search of the dopant's sites with the learned potential PET-MAD (172 atoms): 391 s on 16 vCPUs (Intel Xeon).", "r²SCAN single point in our DFT code, 22 runs (2 to 344 atoms): 3 to 716 s each on 16 vCPUs (AMD EPYC).", "run in our DFT code that needed a larger machine, 3 runs (172 atoms): 395 to 458 s each on 32 vCPUs (AMD EPYC).", "HSE06 single point in our DFT code, 4 runs (172 to 173 atoms): 343 to 622 s each on 60 vCPUs (AMD EPYC, Intel Xeon).", "HSE06 single point in our DFT code, 4 runs (172 to 173 atoms): 307 to 372 s each on 32 vCPUs (AMD EPYC).", "HSE06 single point in our DFT code (2 atoms): 7 s on 16 vCPUs (AMD EPYC).", "HSE06 single point in our DFT code (3 atoms): 41 s on 16 vCPUs (AMD EPYC).", "r²SCAN band edges of a bulk crystal in our DFT code, 2 runs (2 atoms): 5 s each on 16 vCPUs (AMD EPYC).", "HSE06 band edges of a bulk crystal in our DFT code (2 atoms): 7 s on 16 vCPUs (AMD EPYC)."]}